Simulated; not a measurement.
{"formula": "Cs2TiF7", "space_group": "C2/c", "property": "effective masses", "method": {"name": "r²SCAN without spin–orbit coupling or phonons, as the bare bands' conductivity masses, averaged over each edge's carriers at 300 K", "program": "The DFT code and BoltzTraP2 26.3.1"}, "notes": ["A carrier's mass is the harmonic mean over directions.", "The distance to the next band is the least at one k-point, among the states within 0.1 eV of the edge.", "A density-of-states mass is that of one band with both spins which would hold as many carriers.", "The moments are held in their order, which a real crystal may have lost at 300 K. Another order, even of nearly the same energy, can halve or double a heavy mass.", "Values are capped at 50 mₑ. A heavier mass is only rough, and the interpolation's noise can make it far too light.", "Coordinates of k are in the reciprocal axes of the conventional cell.", "The remaining notes are on the crystal's structure and ground state.", "Where the moments lie on non-metals, the gap in r²SCAN can be far narrower than a hybrid functional's.", "r²SCAN can choose the wrong magnetic order, or give one to a crystal that really has none."], "caution": "Some of these results are doubtful; see the notes after them.", "structure": {"cell": {"a": 14.864, "b": 6.286, "c": 10.511, "beta": 131.83}, "sites": [["Cs", "8f", 0.1699, 0.0242, 0.0829], ["Ti", "4e", 0, 0.5073, 0.25], ["F", "4e", 0, 0.1888, 0.25], ["F", "8f", 0.0646, 0.2641, 0.7167], ["F", "8f", 0.0773, 0.3638, 0.1733], ["F", "8f", 0.1466, 0.4888, 0.4754]], "relaxed_in": "r²SCAN", "starting_structure": "a calculated one from the Alexandria database"}, "values": {"electron_mass_mₑ": 17, "electron_masses_by_direction_mₑ": {"along b": 8.4, "at 3° from c": 28, "at 3° from the normal to the bc plane": "over 50"}, "electron_density_of_states_mass_mₑ": 7.5, "effective_density_of_conduction_states_at_300_K_per_cm3": 5.2e+20, "conduction_bottom_at": "zone-boundary point k = (1, 0, 0)", "distance_to_the_next_conduction_band_of_its_spin_eV": 0.0, "distance_to_the_conduction_bottom_of_the_other_spin_eV": 3.92, "hole_mass_mₑ": 14, "hole_masses_by_direction_mₑ": {"along b": 5.3, "at 17° from c": "over 50", "at 17° from the normal to the bc plane": "over 50"}, "hole_density_of_states_mass_mₑ": 13, "effective_density_of_valence_states_at_300_K_per_cm3": 1.1e+21, "valence_top_at": "Γ", "distance_to_the_next_valence_band_of_its_spin_eV": 0.0, "distance_to_the_valence_top_of_the_other_spin_eV": 0.18}, "ground_state": {"method": "r²SCAN", "program": "dft", "energy_above_hull_meV_per_atom": 91, "magnetic_order": "ferromagnetic", "kind_of_order_is_decided_in_this_method": false}, "notes_on_the_results": {"notes": ["Electrons, whose edge lies at the zone-boundary point k = (1, 0, 0): 8.40 mₑ along b, 28.1 at 3° from c and 51 at 3° from the normal to the bc plane, with a harmonic mean of 17.2. Their density-of-states mass, that of one band with both spins which would hold as many carriers as all their valleys do, is 7.54 mₑ. At the edge's own wavevector, the next band of its spin lies 0.10 eV higher. Among the states within 0.1 eV of the edge, that vertical distance falls to zero. The other spin's edge lies about 3.92 eV higher.", "The valence band comes within 0.02 eV of its top at the zone-boundary point k = (1, 0, 0) too.", "Holes, whose edge lies at Γ: 5.26 mₑ along b, 79 at 17° from c and 120 at 17° from the normal to the bc plane, with a harmonic mean of 14.2. Their band comes within 0.02 eV of that edge at the zone-boundary point k = (1, 0, 0), where the gap counts as direct. Their density-of-states mass, that of one band with both spins which would hold as many carriers as all their valleys do, is 12.8 mₑ. At the edge's own wavevector, the next band of its spin lies 0.02 eV lower. Among the states within 0.1 eV of the edge, that vertical distance falls to zero. The other spin's edge lies about 0.18 eV lower.", "The gap of these bands, 1.06 eV, is well under HSE06's, 2.01, so their edges may be other states than the real ones, or have other shapes.", "The remaining notes are on the crystal's structure and ground state.", "The magnetic order is undecided, since the lowest states are too close to rank with confidence."], "on_the_method": {"known_error": "We have no test on magnets or on bands as narrow as its electrons' and holes', whose masses depend strongly on the functional, and whose real carriers often hop as small polarons."}}, "run_times": {"this_property": ["r²SCAN single point with band energies, 5 runs (20 atoms, 108 k-points, spin-polarised): from 17 s (bands at 1 k-point) to 79 s (bands at 320 k-points) on 16 vCPUs (Intel Xeon), summing to 3.8 min.", "BoltzTraP2, band interpolation and Boltzmann transport (20 atoms, 8 bands, 241 irreducible k-points): 6 s on 4 vCPUs (AMD EPYC).", "Together these used 62 vCPU-minutes."]}}